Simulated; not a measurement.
{"formula": "Zr3Cu4Zn2", "space_group": "P-3m1", "property": "plasma frequency and Fermi velocity", "method": {"name": "r²SCAN", "program": "The DFT code and BoltzTraP2 26.3.1", "known_error": "In our tests on 28 metals, its plasma frequencies missed the measured ones by 13% in the median and were mostly too high, most of all in the magnets Fe and FeSn, at 1.7 and 2.6 times the measured."}, "notes": ["BoltzTraP2 interpolated the bands from 415 irreducible k-points. The sums over the Fermi surface are at 300 K, without spin–orbit coupling. The plasma frequency is Drude's, unscreened. All electrons are taken to have one mean free path λ, which isn't calculated. Correlations that make electrons heavier are left out."], "structure": {"cell": {"a": 4.471, "c": 8.165}, "sites": [["Zr", "1a", 0, 0, 0], ["Zr", "2d", "1/3", "2/3", 0.3995], ["Cu", "2c", 0, 0, 0.345], ["Cu", "2d", "1/3", "2/3", 0.0743], ["Zn", "2d", "1/3", "2/3", 0.7711]], "relaxed_in": "r²SCAN", "starting_structure": "a calculated one from the Alexandria database"}, "values": {"plasma_frequency_eV": 2.83, "rms_fermi_velocity_1e5_m_per_s": 3.18, "resistivity_times_mean_free_path_1e-16_ohm_m2": 21.3, "lowest_plasma_frequency_eV": 2.73, "highest_plasma_frequency_eV": 3.04, "resistivity_times_mean_free_path_along_best_axis_1e-16_ohm_m2": 20.4, "resistivity_times_mean_free_path_along_worst_axis_1e-16_ohm_m2": 21.8}, "ground_state": {"method": "r²SCAN", "program": "dft", "energy_above_hull_meV_per_atom": 84, "magnetic_order": "none"}, "notes_on_the_results": {"notes": ["The plasma frequency is 2.73 eV in the ab plane and 3.04 along c, with a root mean square of 2.83. On their own k-mesh, these sums have 0.48 states per eV and atom at the Fermi level.", "The resistivity times λ is 21.8 × 10⁻¹⁶ Ω m² in the ab plane and 20.4 along c, with a harmonic mean of 21.3.", "The remaining notes are on the crystal's structure and ground state.", "Another structure of this formula, one from Alexandria in space group Cccm, lies 46 meV per atom below the crystal."]}, "run_times": {"this_property": ["r²SCAN single point with band energies (9 atoms, 375 k-points, bands at 69 k-points): 10 s on 4 vCPUs (AMD EPYC).", "r²SCAN single point with band energies, 4 runs (9 atoms, 375 k-points): from 8 s (bands at 192 k-points) to 17 s (bands at 320 k-points) on 16 vCPUs, summing to 42 s.", "BoltzTraP2, band interpolation and Boltzmann transport, 3 runs (9 atoms, 4 bands): from 3 s (69 irreducible k-points) to 3 s (415 irreducible k-points) on 4 vCPUs (Intel Xeon), summing to 9 s.", "Together these used 12 vCPU-minutes."]}}